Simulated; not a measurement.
{"formula": "Ba4IrCuZn2", "space_group": "P-6m2", "property": "electric field gradients and quadrupole couplings", "method": {"name": "r²SCAN+rVV10", "program": "our DFT code", "known_error": "In our tests on 74 crystals, 83 quadrupole couplings of various elements lay typically 10% from the measured ones, and within 25% four times in five, though small ones can be far off."}, "notes": ["The gradients are for atoms at rest. Vzz is the tensor's principal value of largest size. A coupling is the size of eQVzz/h, for the isotope's tabulated quadrupole moment Q (Stone, IAEA, INDC(NDS)-0833, 2021). A site's number counts its element's sites in the structure's order. The gradients are calculated with harder PAW data than usual, which can change the gradients at elements other than Ir by about a tenth.", "Spin–orbit coupling is left out, which can move the gradients at and beside Ir. In our tests it moved some heavy elements' by next to nothing, and Bi's in Bi₂Se₃ by over half.", "The gradient at Ir is less sure than the known error says. In our repeats of gradients over 0.3 × 10²¹ V/m² that passed our other checks, our DFT code's and VASP's sizes differed by over a quarter at 17 of 48 sites of Ni and 12 of 44 of Ir, against 4% of all others."], "structure": {"cell": {"a": 4.454, "c": 16.927}, "sites": [["Ba", "2g", 0, 0, 0.3746], ["Ba", "2h", "1/3", "2/3", 0.1219], ["Ir", "1e", "2/3", "1/3", 0], ["Cu", "1f", "2/3", "1/3", 0.5], ["Zn", "1a", 0, 0, 0], ["Zn", "1d", "1/3", "2/3", 0.5]], "relaxed_in": "r²SCAN+rVV10", "starting_structure": "a calculated one from the Open Quantum Materials Database"}, "values": {"sites": {"Ba1": {"Vzz_1e21_V_per_m2": -3.09, "asymmetry": 0.0, "isotope": "137Ba", "quadrupole_coupling_size_MHz": 17.6, "highest_NQR_line_MHz": 8.82}, "Ba2": {"Vzz_1e21_V_per_m2": -4.74, "asymmetry": 0.0, "isotope": "137Ba", "quadrupole_coupling_size_MHz": 27.0, "highest_NQR_line_MHz": 13.5}, "Cu": {"Vzz_1e21_V_per_m2": 4.9, "asymmetry": 0.0, "isotope": "63Cu", "quadrupole_coupling_size_MHz": 26.1, "highest_NQR_line_MHz": 13.0}, "Zn1": {"Vzz_1e21_V_per_m2": 9.72, "asymmetry": 0.0, "isotope": "67Zn", "quadrupole_coupling_size_MHz": 28.7, "highest_NQR_line_MHz": 8.6}, "Zn2": {"Vzz_1e21_V_per_m2": 5.61, "asymmetry": 0.0, "isotope": "67Zn", "quadrupole_coupling_size_MHz": 16.6, "highest_NQR_line_MHz": 4.97}}}, "ground_state": {"method": "r²SCAN+rVV10", "program": "our DFT code", "energy_above_hull_meV_per_atom": 19, "magnetic_order": "none"}, "notes_on_the_results": {"notes": ["By Löwdin's projections, Ir's d orbitals hold 8.44 electrons, and dxy + dx²−y² − (dxz + dyz)/2 − dz² is −0.04, with z along the axis of Vzz. These counts move charge from anions to cations, so they compare only between sites with like neighbours, and to about 0.03 electron. A positive imbalance makes Vzz more positive, but uneven p orbitals, which aren't counted, often outweigh it.", "At Ba1, Ba2, Cu, Zn1 and Zn2, a coarser mesh of k-points may change the gradient by up to a quarter, or by 0.04 × 10²¹ V/m² where it is small."]}, "run_times": {"this_property": ["Our DFT code, r²SCAN+rVV10 single point with electric field gradients, 2 runs (8 atoms, 800 eV cutoff): 67 s (784 k-points) and 94 s (1,620 k-points) on 16 vCPUs (AMD EPYC).", "Our DFT code, r²SCAN+rVV10 single point (8 atoms, 363 k-points): 50 s on 4 vCPUs (AMD EPYC).", "Together these used 46 vCPU-minutes."]}}